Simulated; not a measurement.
{"formula": "ZrTa6Sn6", "space_group": "P6/mmm", "property": "relaxed structure and formation energy", "method": {"name": "r²SCAN", "program": "dft", "known_error": "On alloys and other crystals with few anions or none in our tests, it missed measured formation enthalpies by 0.05 eV per atom and volumes by 1.5% on average. Its competing phases and elements may have used any of our builds. Put on one zero, their energies agreed within 0.13 meV per atom in nine of ten, but about one magnetic run in fifty ended in another state."}, "notes": ["A learned potential took the relaxation's first steps, and DFT finished it. No distortion of lower symmetry was looked for, except any that an order of spins or orbitals brings, so the crystal may be unstable against one.", "The values with spin–orbit coupling rest on a further run, with no atom moved. All the others leave it out.", "The hull is built from a list of measured and predicted phases of these elements, in the same method. Most of those were relaxed by a learned potential and then loosely by DFT, which in a few left the potential's cell as it was.", "In our tests the cohesive energies of 22 transition metals missed by 0.4 eV per atom on average, and a compound carries its elements' errors in proportion.", "The states at the Fermi level are averaged over about 0.1 eV.", "A label such as Sn1 counts that element's sites, in the structure's order.", "The formation energy is relative to ω-Zr (lower in r²SCAN than its usual form), bcc Ta and grey Sn.", "Our list of phases has no other structure of this formula, so none was compared.", "r²SCAN puts grey tin, the reference for Sn, about 0.1 eV per atom too far below white tin, the metal (against the real difference in Mehl et al., arXiv:2010.07168). So a metal's formation energy can be about 0.1 eV too high for each Sn atom, as our fit to measured intermetallics also finds, with a wide scatter. That changes its energy above the hull only where elemental Sn is a competing phase."], "structure": {"cell": {"a": 5.709, "c": 9.58}, "sites": [["Zr", "1a", 0, 0, 0], ["Ta", "6i", 0.5, 0, 0.2483], ["Sn", "2c", "1/3", "2/3", 0], ["Sn", "2d", "1/3", "2/3", 0.5], ["Sn", "2e", 0, 0, 0.3212]], "relaxed_in": "r²SCAN", "before_relaxation": {"source": "a guess, made by putting other elements into another crystal's structure, and relaxing or resizing it with learned potentials", "space_group": "P6/mmm", "cell": {"a": 5.683, "c": 9.665}, "sites": [["Zr", "1a", 0, 0, 0], ["Ta", "6i", 0.5, 0, 0.2473], ["Sn", "2c", "1/3", "2/3", 0], ["Sn", "2d", "1/3", "2/3", 0.5], ["Sn", "2e", 0, 0, 0.3197]]}}, "values": {"formation_energy_eV_per_atom": -0.161, "energy_above_hull_meV_per_atom": 0, "cohesive_energy_eV_per_atom": 5.78, "band_gap_eV": 0.0, "states_at_fermi_level_per_eV_per_atom": 0.39, "unenhanced_sommerfeld_coefficient_mJ_per_K2_per_mol_of_atoms": 0.91, "density_g_per_cm3": 11.6, "volume_Å3_per_atom": 20.8, "magnetic_order": "none", "formation_energy_with_spin_orbit_eV_per_atom": -0.169, "band_gap_with_spin_orbit_eV": 0.0, "states_at_fermi_level_with_spin_orbit_per_eV_per_atom": 0.3, "dimensions_of_bonding": 3, "is_polar": false, "nearest_neighbours_Å": {"Ta–Ta": 2.85, "Ta–Sn": 2.89, "Zr–Sn": 3.08}, "neighbours": {"Zr": "8 Sn (2 at 3.08 and 6 at 3.30 Å) and 12 Ta at 3.72 Å", "Ta": "4 Ta at 2.85 Å, 6 Sn (2 at 2.89, 2 at 2.92 and 2 at 2.94 Å) and 2 Zr at 3.72 Å [distorted icosahedron]", "Sn1": "6 Ta at 2.89 Å, 3 Zr at 3.30 Å and 3 Sn at 3.30 Å", "Sn2": "6 Ta at 2.92 Å and 3 Sn at 3.30 Å", "Sn3": "6 Ta at 2.94 Å, 1 Zr at 3.08 Å and 1 Sn at 3.43 Å"}, "lowest_mixture_of_other_formulas": [{"formula": "Ta13Sn3", "space_group": "Pmmm", "share_of_atoms": 0.568, "formation_energy_eV_per_atom": -0.091, "structure_is_from": "our own calculations"}, {"formula": "ZrSn2", "space_group": "Fddd", "share_of_atoms": 0.231, "formation_energy_eV_per_atom": -0.434, "structure_is_from": "the Materials Project"}, {"formula": "Sn", "share_of_atoms": 0.201}], "energy_above_that_mixture_meV_per_atom": -9}, "notes_on_the_results": {"notes": ["The relaxed crystal is itself among the listed phases, one built by analogy with a form of ZrMn₆Sn₆.", "No lower state came from starting with parallel spins."]}, "run_times": {"relaxation_and_ground_state": ["The learned potential PET-MAD, first guess at the structure, which DFT may not use (13 atoms): 11 s on 4 vCPUs (AMD EPYC).", "r²SCAN single point, 5 runs (13 atoms): from 13 s (144 k-points, light settings) to 23 s (486 k-points) on 4 vCPUs (AMD EPYC), summing to 93 s.", "r²SCAN relaxation (13 atoms, 196 k-points, 5 steps): 11 s on 16 vCPUs (AMD EPYC).", "r²SCAN single point with band energies (13 atoms, 196 k-points, bands at 90 k-points): 12 s on 16 vCPUs (AMD EPYC).", "r²SCAN single point with density of states (13 atoms, 75 k-points, 600-point k-mesh for the density of states): 24 s on 4 vCPUs (AMD EPYC).", "r²SCAN+SOC single point with density of states (13 atoms, 75 k-points, 600-point k-mesh for the density of states): 21 s on 16 vCPUs (AMD EPYC).", "Together these used 20 vCPU-minutes."]}}